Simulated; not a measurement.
{"formula": "Tl3HgCd2F9", "space_group": "P-3m1", "property": "spin–orbit splittings at the band edges", "method": {"name": "r²SCAN with spin–orbit coupling", "program": "dft", "known_error": "In our tests on 11 semiconductors with no atom heavier than tellurium, r²SCAN's split-off energies were typically 5% under the measured ones (in Carrier and Wei, arXiv:cond-mat/0403409), while its gaps are usually too narrow, and its spin splittings have had only one test against measurement (Sakano et al., arXiv:1205.3005)."}, "notes": ["The bands, and so the gap, were made self-consistent with spin–orbit coupling, with no atom moved.", "The crystal has an inversion, which with time reversal keeps every level twofold, so no band's spins are split.", "The remaining notes are on the crystal's structure and ground state.", "Without spin–orbit coupling, the gap in r²SCAN of a halide of Tl or Pb is typically about 10% too narrow.", "With spin–orbit coupling a gap in r²SCAN is usually too narrow, so it needn't be nearer the real one than the gap without."], "values": {"r²SCAN_gap_without_the_coupling_eV": 3.53, "r²SCAN_gap_with_the_coupling_eV": 3.36, "valence_top_at": "A", "conduction_bottom_at": "L", "valence_spin_splitting_meV": 0, "valence_spin_splitting_coefficient_α_eV_Å": 0, "conduction_spin_splitting_meV": 0, "conduction_spin_splitting_coefficient_α_eV_Å": 0}, "structure": {"cell": {"a": 6.296, "c": 7.69}, "sites": [["Tl", "1a", 0, 0, 0], ["Tl", "2d", "1/3", "2/3", 0.3469], ["Hg", "1b", 0, 0, 0.5], ["Cd", "2d", "1/3", "2/3", 0.8404], ["F", "3e", 0.5, 0, 0], ["F", "6i", 0.1716, 0.8284, 0.6678]], "relaxed_in": "r²SCAN", "starting_structure": "a calculated one from the Alexandria database"}, "ground_state": {"method": "r²SCAN", "program": "dft", "energy_above_hull_meV_per_atom": 28, "magnetic_order": "none"}, "notes_on_the_results": {"notes": ["Without the coupling, neither edge is a threefold level that lies clear of the other bands, so no split-off energy is given."]}, "run_times": {"this_property": ["r²SCAN+SOC single point with band energies (15 atoms, 36 k-points, with a search for the band edges over many further k-points): 22 s on 16 vCPUs (Intel Xeon)."]}}